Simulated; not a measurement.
{"formula": "K4GeSiSe6", "space_group": "P1", "property": "effective masses", "method": {"name": "r²SCAN+rVV10 without spin–orbit coupling or phonons, as the bare bands' conductivity masses, averaged over each edge's carriers at 300 K", "program": "The DFT code and BoltzTraP2 26.3.1", "known_error": "We have no test on bands as narrow as its holes', whose masses depend strongly on the functional, and whose real carriers often hop as small polarons, while in our tests the electrons' masses of 12 semiconductors were 8% off HSE06's."}, "notes": ["A carrier's mass is the harmonic mean over directions.", "The distance to the next band is the least at one k-point, among the states within 0.1 eV of the edge.", "Coordinates of k are in the reciprocal axes of the conventional cell.", "The remaining notes are on the crystal's structure and ground state.", "The gap in r²SCAN+rVV10 is typically 20 to 30% too narrow, by our tests."], "values": {"electron_mass_mₑ": 1.4, "electron_masses_by_direction_mₑ": {"at 8° from c": 0.71, "at 18° from [11−1]": 2.6, "at 5° from [1−10]": 3.4}, "electron_density_of_states_mass_mₑ": 1.9, "effective_density_of_conduction_states_at_300_K_per_cm3": 6.3e+19, "conduction_bottom_at": "zone-boundary point k = (0, 0.5, 0)", "distance_to_the_next_conduction_band_eV": 0.79, "hole_mass_mₑ": 3.5, "hole_masses_by_direction_mₑ": {"at 6° from [11−1]": 1.9, "at 14° from [1−11]": 4.4, "at 10° from [1−1−1]": 11}, "hole_density_of_states_mass_mₑ": 6.3, "effective_density_of_valence_states_at_300_K_per_cm3": 4e+20, "valence_top_at": "near k = (0.03, 0.39, 0.34)", "distance_to_the_next_valence_band_eV": 0.02}, "structure": {"cell": {"a": 6.819, "b": 7.346, "c": 8.466, "alpha": 74.27, "beta": 71.91, "gamma": 66.48}, "sites": [["K", "1a", 0, 0, 0], ["K", "1a", 0.1943, 0.403, 0.2429], ["K", "1a", 0.4533, 0.7396, 0.4342], ["K", "1a", 0.7467, 0.6573, 0.8069], ["Ge", "1a", 0.4615, 0.2578, 0.8069], ["Si", "1a", 0.737, 0.1409, 0.4359], ["Se", "1a", 0.2574, 0.5869, 0.8374], ["Se", "1a", 0.383, 0.1537, 0.589], ["Se", "1a", 0.4722, 0.0112, 0.0419], ["Se", "1a", 0.7269, 0.378, 0.207], ["Se", "1a", 0.8265, 0.2395, 0.6412], ["Se", "1a", 0.9377, 0.8239, 0.4034]], "relaxed_in": "r²SCAN+rVV10", "starting_structure": "a calculated one from the Open Quantum Materials Database"}, "ground_state": {"method": "r²SCAN+rVV10", "program": "dft", "energy_above_hull_meV_per_atom": 1, "magnetic_order": "none"}, "run_times": {"this_property": ["r²SCAN+rVV10 single point with band energies, 5 runs (12 atoms, 36 k-points): from 15 s (bands at 85 k-points) to 41 s (bands at 320 k-points) on 16 vCPUs, summing to 2.3 min.", "r²SCAN+rVV10 single point with band energies (12 atoms, 36 k-points, bands at 1 k-point): 18 s on 4 vCPUs (AMD EPYC).", "BoltzTraP2, band interpolation and Boltzmann transport (12 atoms, 6 bands, 603 irreducible k-points): 6 s on 4 vCPUs (AMD EPYC).", "Together these used 38 vCPU-minutes."]}}